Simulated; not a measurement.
{"series": "The residual resistivity of Cu2Al3 (D513) as it loses its order", "what_changes": "the long-range chemical order, and lastly the lattice", "about": "These values are gathered from the members' own records, and the series may have further members that aren't given here. A pair of members is compared in the methods that have both. The methods disagree on it if two put it in opposite orders, each by more than any stated margin, and it's otherwise too close to tell if one is within that margin. Signs are counted likewise. A percentage is null where the mean size is within the margin. Agreement between methods doesn't show that they're right.", "quantities": [{"quantity": "the residual resistivity, in µΩ·cm", "methods_and_checks": [{"for": ["an order of 0.75", "an order of 0.00"], "about": "The Kubo–Greenwood formula on plane-wave DFT in VASP, with our own extrapolation from an added scattering rate η to none, in three random supercells of about 200 sites, with their atoms at rest after relaxations by a learned potential and then PBEsol. The cells' scatter leaves a value unsure by several per cent or more, in all the methods alike, so close members' order is unsure. We didn't calculate whether a crystal would hold so much disorder. We compared about 680 of our results with about 3 defects for each 100 sites, in PBEsol, with the dilute limit by another method and program, which they needn't match exactly. In hosts with ample carriers, about 530 defects with no spin gave a median of 0.99 times that limit, with four fifths between 0.78 and 1.22 times, and all between 0.3 and 2.5. Another 70 weak scatterers, whose limit is under 5 µΩ·cm, gave 0.8 to 2.3 times, and 34 that were run with spin 0.2 to 1.9. In semimetals and other hosts with few carriers, 46 gave 0.1 to 3.3 times. That leaves out the cases that we call unresolved and ten whose guests lay in another place, and no larger amount was compared. The functionals share these errors, so their spread is no bound on them. This method narrowly passed its lab check on crystals. r²SCAN (or PBEsol, for three with moments) was off by a factor of 1.32 on average, where our limit for passing is 1.35, against the measured residual resistivities of 21 crystals with 2 to 26% of vacancies or solutes. It gave 0.6 to 1.3 times the measured value, but 3.5 times for one nitride whose perfect crystal is unstable. It put in the right order all ten pairs that differ only in amount, and whose measured values differ by over 20%. None had interstitials or exchanged atoms, and none was of NiAl, TiN, Ru, Mo, Rh or Ir."}, {"for": ["amorphous"], "about": "The Kubo–Greenwood formula on plane-wave DFT in VASP, with our own extrapolation from an added scattering rate η to none, in three glasses of about 140 atoms that a learned potential quenched, with their atoms at rest after relaxations by a learned potential and then PBEsol. The cells' scatter leaves a value unsure by several per cent or more, in all the methods alike, so close members' order is unsure. We haven't tested the size of the glass's cell, or the speed of its quench. This method missed its lab check on glasses. r²SCAN (or PBEsol, for one with moments) was off by a factor of 1.5 on average, where our limit for passing is 1.35, against the measured resistivities of 14 amorphous alloys of transition metals with Si, Al or N. It was too low for 12 of them, and sevenfold too low for the richest in Si. It also put two of Ti with Si in the wrong order, among three pairs that differ only in composition. All were of two elements, only one had N, and none had Cu, Ru, Rh, Ir, B, C, O or two transition metals."}], "members": [{"member": "an order of 0.75", "note": "A cell changed its shape by 5%, which a film's surroundings might not allow.", "r²SCAN": 40.2, "PBEsol": 36.1, "LDA": 35.4}, {"member": "an order of 0.00", "note": "In the relaxation up to 36% of a cell's atoms on sites moved by over 0.6 Å, so the lattice has partly rebuilt itself, and the name says only how it began. A cell changed its shape by 5%, which a film's surroundings might not allow. A relaxation stopped early, with forces of up to 0.28 eV/Å and pressures of up to 0.7 GPa.", "r²SCAN": 58.0, "PBEsol": 51.5, "LDA": 50.2}, {"member": "amorphous", "r²SCAN": 60.5, "PBEsol": 54.6, "LDA": 52.9}], "agreement": {"margin": 2.0, "all methods": {"on_each_member's_sign": {"agree": 3, "disagree": 0}, "on_each_pair's_order": {"agree": 3, "disagree": 0}}, "PBEsol against r²SCAN": {"on_each_member's_sign": {"agree": 3, "disagree": 0}, "on_each_pair's_order": {"agree": 3, "disagree": 0}, "mean_difference": -5.5, "mean_absolute_difference_as_percent_of_the_mean_size": 10.4, "mean_absolute_difference_in_changes_between_members_as_percent_of_their_mean_size": 11.8}, "LDA against r²SCAN": {"on_each_member's_sign": {"agree": 3, "disagree": 0}, "on_each_pair's_order": {"agree": 3, "disagree": 0}, "mean_difference": -6.73, "mean_absolute_difference_as_percent_of_the_mean_size": 12.7, "mean_absolute_difference_in_changes_between_members_as_percent_of_their_mean_size": 14.8}}}]}